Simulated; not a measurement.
{"formula": "RbI4Br", "space_group": "P-1", "property": "electric field gradients and quadrupole couplings", "method": {"name": "r²SCAN+rVV10", "program": "dft", "known_error": "In our tests on 74 crystals, 83 quadrupole couplings of various elements lay typically 10% from the measured ones, and within 25% four times in five, though small ones can be far off."}, "notes": ["The gradients are for atoms at rest. Vzz is the tensor's principal value of largest size. A coupling is the size of eQVzz/h, for the isotope's tabulated quadrupole moment Q (Stone, IAEA, INDC(NDS)-0833, 2021). A site's number counts its element's sites in the structure's order.", "Spin–orbit coupling is left out, which can move the gradients at and beside I. In our tests it moved some heavy elements' by next to nothing, and Bi's in Bi₂Se₃ by over half.", "The remaining notes are on the crystal's structure and ground state.", "The gap of a halide in r²SCAN+rVV10 is typically 25 to 35% too narrow, by our tests.", "With spin–orbit coupling a gap in r²SCAN+rVV10 is usually too narrow, so it needn't be nearer the real one than the gap without."], "caution": "The crystal's structure or ground state is in some doubt; see the notes after the results.", "structure": {"cell": {"a": 9.057, "b": 8.662, "c": 8.06, "alpha": 106.45, "beta": 112.71, "gamma": 94.95}, "sites": [["Rb", "2i", 0.287, 0.3166, 0.2128], ["I", "2i", -0.0357, 0.061, 0.7409], ["I", "2i", 0.3143, 0.8894, 0.1955], ["I", "2i", 0.2406, 0.6671, 0.5639], ["I", "2i", 0.315, 0.4102, 0.7099], ["Br", "2i", 0.3869, 0.1393, 0.8483]], "relaxed_in": "r²SCAN+rVV10", "starting_structure": "a calculated one from the Alexandria database"}, "values": {"sites": {"Rb": {"Vzz_1e21_V_per_m2": -2.7, "asymmetry": 0.22, "isotope": "87Rb", "quadrupole_coupling_size_MHz": 8.73, "highest_NQR_line_MHz": 4.4}, "I1": {"Vzz_1e21_V_per_m2": 96.0, "asymmetry": 0.02, "isotope": "127I", "quadrupole_coupling_size_MHz": 1597, "highest_NQR_line_MHz": 479}, "I2": {"Vzz_1e21_V_per_m2": 145, "asymmetry": 0.07, "isotope": "127I", "quadrupole_coupling_size_MHz": 2412, "highest_NQR_line_MHz": 723}, "I3": {"Vzz_1e21_V_per_m2": 97.6, "asymmetry": 0.04, "isotope": "127I", "quadrupole_coupling_size_MHz": 1624, "highest_NQR_line_MHz": 487}, "I4": {"Vzz_1e21_V_per_m2": 141, "asymmetry": 0.06, "isotope": "127I", "quadrupole_coupling_size_MHz": 2353, "highest_NQR_line_MHz": 705}, "Br": {"Vzz_1e21_V_per_m2": -29.6, "asymmetry": 0.37, "Vzz_axis": "at 88° to its shortest bond (to I)", "isotope": "79Br", "quadrupole_coupling_size_MHz": 221, "highest_NQR_line_MHz": 113}}}, "ground_state": {"method": "r²SCAN+rVV10", "program": "dft", "energy_above_hull_meV_per_atom": 67, "magnetic_order": "none"}, "notes_on_the_results": {"notes": ["By Löwdin's projections, Br's p orbital along the axis of Vzz holds 1.97 electrons, and the two across it 1.69 each on average. These counts move charge from anions to cations, so they compare only between sites with like neighbours, and to about 0.03 electron. In our tests such counts followed large changes of a gradient, but not always those of about 10%.", "The remaining notes are on the crystal's structure and ground state.", "The crystal's relaxation moved far from the starting structure.", "The crystal's strongest bonds, judged by their lengths, formed layers before its relaxation, and now form a three-dimensional network."]}, "run_times": {"this_property": ["r²SCAN+rVV10 single point with electric field gradients (12 atoms, 80 k-points): 27 s on 16 vCPUs (AMD EPYC).", "r²SCAN+rVV10 single point (12 atoms, 80 k-points): 15 s on 16 vCPUs (AMD EPYC).", "Together these used 11 vCPU-minutes."]}}